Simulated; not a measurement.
{"formula": "Mo4Cr2Ge3C3", "space_group": "C2/c", "property": "magnetic ground state among collinear orders", "method": {"name": "r²SCAN", "program": "dft", "known_error": "On metals of V to Ni other than oxides and halides in our tests, it told rightly whether a magnet has a net moment or is an antiferromagnet in 82 of 96, made strong magnets' net moments 14% too large on average, and gave moments to 13 of 22 that have no magnetic order. Its competing phases and elements may have used any of our builds. Put on one zero, their energies agreed within 0.13 meV per atom in nine of ten, but about one magnetic run in fifty ended in another state."}, "notes": ["The moments are spins alone, and a site's is that within a sphere whose radius is about 0.4 of its atom's shortest bond.", "A label such as Mo1 counts that element's sites, in the structure's order.", "r²SCAN puts the magnetic metals Cr, Fe and Co too low in energy beside many of their compounds, so one that has been made can seem unstable, most of all where that element is among its competing phases.", "Plain r²SCAN's moments in the antiferromagnetic metals that we tested were about right where the measured ones are large, but 1 to 2 μB too high where those are about 2 μB or less. Plain r²SCAN also gives moments, small or large, to many metals that have no magnetic order."], "caution": "Some of these results are doubtful; see the notes after them.", "structure": {"cell": {"a": 9.309, "b": 5.414, "c": 12.559, "beta": 104.34}, "sites": [["Mo", "8f", 0.113, 0.0826, 0.09], ["Mo", "8f", 0.2205, 0.0846, 0.4102], ["Cr", "8f", 0.0553, 0.4156, 0.9102], ["Ge", "4e", 0, 0.9016, 0.25], ["Ge", "8f", 0.1592, 0.4232, 0.2491], ["C", "4c", 0.25, 0.25, 0], ["C", "8f", 0.0794, 0.2609, 0.5001]], "relaxed_in": "r²SCAN", "starting_structure": "a calculated one from the Open Quantum Materials Database"}, "values": {"magnetic_order": "antiferromagnetic", "kind_of_order_is_decided_in_this_method": true, "net_moment_μB_per_formula_unit": 0.0, "site_moments_μB": {"Mo1": [0.05, -0.05, 0.02, -0.02], "Cr": [1.99, -1.99, 1.93, -1.93], "Ge1": [0.05, -0.05], "Ge2": [0.05, -0.05], "C1": [0.05, -0.05], "C2": [0.07, -0.07, 0.0]}, "list_of_orders": [{"order": "the ground state's order (spins opposed in half of the Cr–Cr pairs at 2.90 Å and none at 4.18 Å)", "energy_meV_per_magnetic_atom": -4.9}, {"order": "spins opposed in none of the Cr–Cr pairs at 2.90 Å and half at 4.18 Å", "energy_meV_per_magnetic_atom": -0.8}, {"order": "parallel spins", "energy_meV_per_magnetic_atom": 0}, {"order": "spins opposed in all of the Cr–Cr pairs at 2.90 Å and none at 4.18 Å", "energy_meV_per_magnetic_atom": 10.1}]}, "ground_state": {"method": "r²SCAN", "program": "dft", "energy_above_hull_meV_per_atom": 75}, "notes_on_the_results": {"notes": ["By their coarse meshes of k-points, the list's energies can be several meV off.", "Spins are opposed in half of the Cr–Cr pairs at 2.85 Å and in none at 3.90 Å. The spins form (1 1 −1) layers 1.2 to 2.1 Å apart, three up and three down.", "This is the lowest state found from 21 collinear starts. The list's distances and energies, per Cr, are from rougher runs with fewer k-points, on the structure relaxed from parallel spins. With the two compared states relaxed and with the full k-points, this state lies 9.7 meV per Cr below parallel spins. The list leaves out further states, from +12.1 up.", "By our own fit to the orders' energies, the couplings compete. So a non-collinear order, which this search leaves out, may be lower.", "In its magnetic order, a distortion strains the crystal by up to 0.4% and shifts atoms by up to 0.01 Å, which is averaged out in the structure that is given."]}}